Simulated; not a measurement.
{"formula": "RbEuSb", "space_group": "P4/nmm", "property": "Mössbauer parameters", "of": {"nucleus": "151Eu"}, "method": {"name": "r²SCAN+rVV10", "program": "dft", "known_error": "In our tests its isomer shifts missed 26 measured ones by 1.3 mm/s on average, of a range of 14."}, "notes": ["The parameters are for atoms at rest. Velocities are for the γ ray of 21.54 keV. The coupling is eQVzz, for the ground level's tabulated quadrupole moment Q of +903 mb (Stone, IAEA, INDC(NDS)-0833, 2021).", "The isomer shift is against EuF₃, from the density at the nucleus by a straight line that is fitted to the measured shifts of 26 sites. It spreads the shifts of Eu(II) about half as widely again as they are measured. For Eu(III) it has held only in oxides and a fluoride. Beside Cl and Br, r²SCAN left that ion partly divalent, and its shift 4 mm/s too low. We haven't compared this nucleus's calculated couplings with measured ones.", "Spin–orbit coupling is left out, which can move the gradients at and beside Eu and Sb. In our tests it moved some heavy elements' by next to nothing, and Bi's in Bi₂Se₃ by over half.", "The gradients are those of the magnetic state, whose order, uneven filling of the orbitals or slight distortion can give a site a gradient or an asymmetry that the structure's symmetry forbids.", "The remaining notes are on the crystal's structure and ground state.", "r²SCAN can make the volume of a compound of divalent Eu 5% too small.", "r²SCAN puts europium's filled 4f states too high, so the real gap may be much wider than r²SCAN's.", "The ground state's two gaps alone don't show whether spin–orbit coupling has inverted the bands.", "With spin–orbit coupling a gap in r²SCAN+rVV10 is usually too narrow, unless the bands are inverted, so it needn't be nearer the real one than the gap without.", "r²SCAN+rVV10 can choose the wrong magnetic order, or give one to a crystal that really has none."], "caution": "The crystal's structure or ground state is in some doubt; see the notes after the results.", "values": {"sites": {"Eu": {"isomer_shift_mm_per_s": -9.3, "quadrupole_coupling_mm_per_s": 5.65, "Vzz_1e21_V_per_m2": 4.5, "asymmetry": 0, "Vzz_axis": "along c"}}}, "structure": {"origin_choice": 2, "cell": {"a": 5.469, "c": 8.594}, "sites": [["Rb", "2c", 0.25, 0.25, 0.3689], ["Eu", "2a", 0.75, 0.25, 0], ["Sb", "2c", 0.25, 0.25, 0.7952]], "relaxed_in": "r²SCAN+rVV10", "starting_structure": "a calculated one from the Alexandria database"}, "ground_state": {"method": "r²SCAN+rVV10", "program": "dft", "energy_above_hull_meV_per_atom": 20, "magnetic_order": "ferromagnetic", "kind_of_order_is_decided_in_this_method": false}, "notes_on_the_results": {"notes": ["No hyperfine field is given, since in our tests at Eu and Gd its contact part was 3 to 8 times the whole measured field.", "The remaining notes are on the crystal's structure and ground state.", "The magnetic order is undecided, since the lowest states are too close to rank with confidence.", "The gap depends on the order: in r²SCAN+rVV10 and on the same k-points, another state, with opposed spins and no net moment, has a gap that is 0.11 eV wider."]}, "run_times": {"this_property": ["r²SCAN+rVV10 single point with electric field gradients (6 atoms, 256 k-points, spin-polarised): 93 s on 4 vCPUs (Intel Xeon)."]}}